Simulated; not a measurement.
{"formula": "K3Na3N2O8", "space_group": "Pbcn", "property": "spin–orbit splittings at the band edges", "method": {"name": "r²SCAN with spin–orbit coupling", "program": "dft", "known_error": "In our tests on 11 semiconductors with no atom heavier than tellurium, r²SCAN's split-off energies were typically 5% under the measured ones (in Carrier and Wei, arXiv:cond-mat/0403409), while its gaps are usually too narrow, and its spin splittings have had only one test against measurement (Sakano et al., arXiv:1205.3005)."}, "notes": ["The bands, and so the gap, were made self-consistent with spin–orbit coupling, with no atom moved.", "The crystal has an inversion, which with time reversal keeps every level twofold, so no band's spins are split.", "The remaining notes are on the crystal's structure and ground state.", "The gap in r²SCAN is typically 20 to 30% too narrow, by our tests."], "values": {"r²SCAN_gap_without_the_coupling_eV": 5.1, "r²SCAN_gap_with_the_coupling_eV": 5.1, "valence_top_at": "Γ", "conduction_bottom_at": "Γ", "valence_spin_splitting_meV": 0, "valence_spin_splitting_coefficient_α_eV_Å": 0, "conduction_spin_splitting_meV": 0, "conduction_spin_splitting_coefficient_α_eV_Å": 0}, "structure": {"cell": {"a": 7.253, "b": 16.022, "c": 6.976}, "sites": [["K", "4c", 0, 0.0103, 0.25], ["K", "8d", 0.2081, 0.3674, 0.0865], ["Na", "4c", 0, 0.2077, 0.25], ["Na", "4c", 0, 0.5302, 0.25], ["Na", "4c", 0, 0.7424, 0.25], ["N", "8d", 0.2399, 0.3696, 0.5177], ["O", "8d", 0.0785, 0.1348, 0.9599], ["O", "8d", 0.1444, 0.3016, 0.4488], ["O", "8d", 0.1625, 0.4434, 0.4514], ["O", "8d", 0.2307, 0.3688, 0.7166]], "relaxed_in": "r²SCAN", "starting_structure": "a calculated one from the Materials Project"}, "ground_state": {"method": "r²SCAN", "program": "dft", "energy_above_hull_meV_per_atom": 0, "magnetic_order": "none"}, "notes_on_the_results": {"notes": ["Without the coupling, neither edge is a threefold level that lies clear of the other bands, so no split-off energy is given."]}, "run_times": {"this_property": ["r²SCAN+SOC single point with band energies (64 atoms, 18 k-points, with a search for the band edges over many further k-points): 70 s on 16 vCPUs (AMD EPYC)."]}}